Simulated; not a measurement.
{"formula": "Mn3NiPt12", "space_group": "P4/mmm", "property": "electric field gradients and quadrupole couplings", "method": {"name": "r²SCAN", "program": "our DFT code", "known_error": "In our tests on 74 crystals, none a known magnet or with a U, 83 quadrupole couplings lay typically 10% from the measured ones, but small ones can be far off, and in four salts with nearly degenerate d orbitals Fe's Mössbauer splittings were mostly 1.6 to 3 times too large."}, "notes": ["The gradients are for atoms at rest. Vzz is the tensor's principal value of largest size. A coupling is the size of eQVzz/h, for the isotope's tabulated quadrupole moment Q (Stone, IAEA, INDC(NDS)-0833, 2021). A site's number counts its element's sites in the structure's order. The gradients are calculated with harder PAW data than usual, which can change the gradients at elements other than Pt by about a tenth.", "Spin–orbit coupling is left out, which can move the gradients at and beside Pt. In our tests it moved some heavy elements' by next to nothing, and Bi's in Bi₂Se₃ by over half.", "The gradients are those of the magnetic state, whose order, uneven filling of the orbitals or slight distortion can give a site a gradient or an asymmetry that the structure's symmetry forbids. Where it makes a site's atoms differ, the largest is given. An NQR line leaves out the hyperfine field of that order, which would split it.", "The remaining notes are on the crystal's structure and ground state.", "r²SCAN can give a metal moments that are too large, or that the real one lacks, and can choose the wrong order."], "caution": "Some of these results are doubtful; see the notes after them.", "structure": {"cell": {"a": 3.894, "c": 15.602}, "sites": [["Mn", "1a", 0, 0, 0], ["Mn", "2g", 0, 0, 0.252], ["Ni", "1b", 0, 0, 0.5], ["Pt", "1c", 0.5, 0.5, 0], ["Pt", "1d", 0.5, 0.5, 0.5], ["Pt", "2h", 0.5, 0.5, 0.2518], ["Pt", "4i", 0, 0.5, 0.1259], ["Pt", "4i", 0, 0.5, 0.3773]], "relaxed_in": "r²SCAN", "starting_structure": "a calculated one from the Alexandria database"}, "values": {"sites": {"Mn1": {"Vzz_1e21_V_per_m2": 0.16, "asymmetry": 0.0, "isotope": "55Mn", "quadrupole_coupling_size_MHz": 1.26, "highest_NQR_line_MHz": 0.379}, "Mn2": {"Vzz_1e21_V_per_m2": -0.22, "asymmetry": 0.0, "isotope": "55Mn", "quadrupole_coupling_size_MHz": 1.73, "highest_NQR_line_MHz": 0.52}, "Ni": {"Vzz_1e21_V_per_m2": null}}}, "ground_state": {"method": "r²SCAN", "program": "our DFT code", "energy_above_hull_meV_per_atom": 8, "magnetic_order": "ferromagnetic"}, "notes_on_the_results": {"notes": ["In 10²¹ V/m², Vzz comes out as −4.15 (asymmetry 0.00) at Ni. That isn't given as a value, since it changes much with the k-points.", "At Pt5, a coarser mesh of k-points changes the gradient by 10%.", "By Löwdin's projections, Pt3's d orbitals hold 9.01 electrons, and dxy + dx²−y² − (dxz + dyz)/2 − dz² is +0.10, with z along the axis of Vzz; Pt4's d orbitals hold 9.01 electrons, and dxy + dx²−y² − (dxz + dyz)/2 − dz² is +0.09, with z along the axis of Vzz; Pt5's d orbitals hold 8.99 electrons, and dxy + dx²−y² − (dxz + dyz)/2 − dz² is +0.09, with z along the axis of Vzz. These counts move charge from anions to cations, so they compare only between sites with like neighbours, and to about 0.03 electron. A positive imbalance makes Vzz more positive, but uneven p orbitals, which aren't counted, often outweigh it.", "The gradient at Pt1, Pt2, Pt3, Pt4 and Pt5 is what is left of large parts that cancel. In our repeats of gradients over 0.3 × 10²¹ V/m² that passed our other checks, our DFT code's and VASP's sizes differed by over a quarter at 3 of 36 sites of Pd and 12 of 55 of Pt.", "At Mn1 and Mn2, a coarser mesh of k-points may change the gradient by up to a quarter, or by 0.04 × 10²¹ V/m² where it is small."]}, "run_times": {"this_property": ["Our DFT code, r²SCAN single point with electric field gradients, 2 runs (16 atoms, spin-polarised, 800 eV cutoff): 2.5 min (392 k-points) and 4.2 min (768 k-points) on 16 vCPUs.", "Our DFT code, r²SCAN single point (16 atoms, 1,152 k-points, spin-polarised): 3.1 min on 16 vCPUs (AMD EPYC).", "Together these used 2.6 vCPU-hours."]}}